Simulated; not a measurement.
{"film": "amorphous In–Ga oxide (In:Ga = 2:1)", "defect": "an oxygen vacancy", "method": "Plane-wave PAW DFT in VASP 6.6.1, with the potentials In_d, Ga_d_GW, Zn, O and H, at 450 eV, in a periodic amorphous cell of about 72 metal atoms, made self-consistent at the one k-point (¼, ¼, ¼). Each run begins with a rough one in PBEsol, which in a charged cell gives a BRMIX warning, as it starts from neutral atoms. Every run is a single point at a structure that r²SCAN relaxed in our DFT code, in a cell that a learned potential had quenched. A defect's structure is a minimum from a search about one site. It needn't be the lowest there, nor its charge the stable one. The cell has one defect for about 100 O, and a uniform background cancels any charge. Its O are matched to the perfect film's by the least movement, which also names any vacant site, and a distance from the defect is from the nearest of that site and its H. The O K edge is the absorption of X-rays by one O's 1s electron, in the dipole approximation, as the mean of three polarisations. The cell is made self-consistent, without spin, with a whole 1s electron or half of one taken from that O and from the cell, in the meta-GGA r²SCAN or LAK. With that density held, the empty levels are found at four special k-points. A line's energy is its level, plus the cost in total energy of the whole hole in the same functional, plus one constant for each method, which puts crystalline ZnO's highest peak at 537.6 eV, the median of seven published spectra, which span 1.1 eV. Lines are Gaussians, 1 eV wide at half height, and there are no vibrations or excitations of a second electron. Everything is for 528 to 548 eV. The edge is where the cross-section first reaches 0.25 Mb, the mean energy is weighted by it, and a peak is a maximum that stands out by 3% of the highest. An initial-state shift is the depth of r²SCAN's 1s level with no hole, less the mean in the perfect cell. For that, the levels of the half of the atoms that lie furthest from the defect are aligned with the perfect cell's. The O is the hydroxyl's, or at a vacancy the one within 4 Å whose level the vacancy changes most, up or down. It's compared with the O at the same site of the perfect film. A film's spectrum would be the mean over all its O. The initial-state shifts aren't corrected for the charged defect's periodic images or background. In, Ga and Zn count as bonded to O within 2.65, 2.35 and 2.5 Å, and to H within 2.45, 2.2 and 2.25, and H to O within 1.3.", "film's_making": "The film is modelled by 8 cubic, periodic and stoichiometric cells of 180 atoms, with no surface and no hydrogen of their own. A learned potential cooled each from a melt, at 10 K/ps from 1,900 to 700 K, at no pressure. r²SCAN relaxed the cells to zero pressure, though a cube keeps a shear stress of about 1 GPa, and aged them: it put a vacancy (neutral, and +2) or a proton at each O, or a hydride beside each metal atom, relaxed, undid that and relaxed again, and kept any form that was over 0.04 eV lower with no O–O or metal–metal bond. A wider search can still find lower ones. A sputtered or ALD film isn't made so, and its structure may differ.", "known_errors": "At three sites in r²SCAN with a whole hole, a 3×3×3 mesh in place of the four k-points changed the cross-section by 1% on average, and moved the edge and peaks by at most 0.1 eV, though a faint peak can come or go. No larger cell was tried, and no second code has repeated a spectrum.", "lab_check": "Six measured peaks of crystalline β-Ga₂O₃, In₂O₃ and Mg(OH)₂ were compared with our nearest ones. On the scale that we had fixed beforehand, from the highest peaks of ZnO and MgO, r²SCAN's with a whole hole were 1.0 eV off on average, or 30% of the peaks' spacing, which misses our bar of 15%. That matched different peaks of MgO, so after seeing the spectra we set the scale here on ZnO alone. On it the miss is 0.5 eV (15%) with a whole hole in either functional, which is no fresh test. Half a hole does as well on the oxides, but gives no separate first peak in the hydroxide. The heights weren't checked, and we found no measured spectrum of a film like these or of a defect.", "series": "O K edges: oxygen vacancies in amorphous In–Ga oxide (In:Ga = 2:1)", "cell": {"name": "cell 1, site 134", "atoms_with_no_defect": "In48 Ga24 O108", "side_Å": 13.25, "film's_density_g/cm³": 6.44}, "charge": "+2", "metals_about_the_vacant_site_in_the_perfect_film": "In2Ga", "atoms_within_4_Å_of_the_defect_or_described_below,_by_their_numbers_in_this_cell,_xyz_in_Å": "the vacant site: 0.00 0.00 0.00; O 117: 1.35 -0.41 0.88; Ga 55: 0.65 1.31 1.00; O 80: -1.01 1.95 0.57; In 44: 0.36 -2.27 0.89; In 43: 0.72 1.03 -2.27; O 170: 1.44 2.17 -0.48; O 147: -0.29 -0.72 -2.77; O 81: -0.53 -1.15 2.60; In 10: -2.55 1.25 -0.70; O 91: -0.45 -2.76 -0.89; O 174: 2.34 -0.36 -1.76; O 165: -2.89 -0.24 0.74; O 160: -1.13 2.21 -2.19; O 132: 1.09 1.53 2.78; In 41: 1.22 -2.24 -2.23; In 47: 3.33 -0.96 0.14; Ga 65: 0.96 -0.26 3.39; O 85: 2.21 -2.84 -0.24; In 35: -2.17 -2.21 -1.90; In 38: -2.53 -0.10 2.69; O 140: -3.32 -0.41 -1.73; In 40: -0.42 3.72 -0.51", "about_this_form": ["The film doesn't go back once this defect is undone, so its changes include a lasting rearrangement."], "O": "atom 81", "is": "the most changed O within 4 Å", "neighbours_(and_how_many_O_each_metal_has)": "Ga at 1.91 Å (4 O), Ga at 1.97 Å (5 O), In at 2.23 Å (5 O), In at 2.26 Å (5 O)", "from_the_defect_Å": 2.9, "in_the_perfect_film": "Ga at 1.94 Å (5 O), Ga at 2.09 Å (5 O), In at 2.17 Å (6 O), In at 2.22 Å (5 O)", "moved_from_there_Å": 0.14, "initial-state_shift_in_r²SCAN_eV": 0.42, "of_which_the_change_from_the_perfect_film_eV": 0.36, "absorption_in_the_perfect_film": {"cross-section_in_Mb_at_every_0.5_eV_from_528_eV": {"r²SCAN, whole hole": "0.00 0.00 0.00 0.00 0.00 0.01 0.02 0.06 0.15 0.26 0.46 0.80 1.27 1.44 1.17 0.91 0.68 0.54 0.53 0.58 0.67 0.71 0.64 0.57 0.61 0.69 0.76 0.72 0.56 0.43 0.39 0.37 0.35 0.36 0.38 0.37 0.35 0.34 0.34 0.32 0.29", "r²SCAN, half a hole": "0.00 0.00 0.00 0.00 0.01 0.02 0.05 0.10 0.17 0.25 0.41 0.72 1.16 1.35 1.21 1.04 0.87 0.73 0.71 0.78 0.82 0.78 0.70 0.71 0.77 0.89 0.98 0.87 0.69 0.59 0.51 0.45 0.44 0.47 0.47 0.44 0.41 0.41 0.39 0.35 0.32", "LAK, whole hole": "0.00 0.00 0.00 0.00 0.00 0.01 0.02 0.07 0.15 0.27 0.47 0.82 1.28 1.39 1.12 0.86 0.64 0.51 0.51 0.57 0.62 0.66 0.60 0.54 0.56 0.64 0.73 0.71 0.57 0.45 0.40 0.38 0.35 0.36 0.38 0.37 0.34 0.33 0.33 0.31 0.28"}, "peaks_in_eV_(and_Mb)": {"r²SCAN, whole hole": "534.4 (1.45), 538.4 (0.71), 541.1 (0.76)", "r²SCAN, half a hole": "534.4 (1.35), 538.0 (0.82), 541.0 (0.98)", "LAK, whole hole": "534.3 (1.42), 538.5 (0.66), 541.2 (0.74)"}, "edge_eV": {"r²SCAN, whole hole": 532.46, "r²SCAN, half a hole": 532.49, "LAK, whole hole": 532.43}, "mean_energy_eV": {"r²SCAN, whole hole": 538.7, "r²SCAN, half a hole": 538.99, "LAK, whole hole": 538.7}}, "absorption_with_the_defect": {"cross-section_in_Mb_at_every_0.5_eV_from_528_eV": {"r²SCAN, whole hole": "0.00 0.00 0.00 0.00 0.00 0.00 0.02 0.07 0.18 0.34 0.56 0.89 1.20 1.34 1.27 0.96 0.62 0.51 0.51 0.54 0.57 0.61 0.61 0.54 0.51 0.54 0.59 0.55 0.45 0.38 0.40 0.45 0.47 0.44 0.43 0.45 0.45 0.43 0.43 0.45 0.45", "r²SCAN, half a hole": "0.00 0.00 0.00 0.00 0.00 0.02 0.05 0.11 0.20 0.30 0.47 0.74 1.09 1.35 1.41 1.19 0.85 0.68 0.65 0.71 0.76 0.77 0.68 0.61 0.62 0.71 0.74 0.64 0.52 0.49 0.52 0.55 0.53 0.51 0.51 0.52 0.50 0.49 0.49 0.52 0.50", "LAK, whole hole": "0.00 0.00 0.00 0.00 0.00 0.01 0.03 0.09 0.20 0.36 0.59 0.91 1.17 1.28 1.21 0.90 0.59 0.49 0.48 0.51 0.54 0.57 0.58 0.51 0.48 0.50 0.56 0.53 0.44 0.38 0.40 0.46 0.47 0.45 0.43 0.44 0.45 0.43 0.43 0.43 0.43"}, "peaks_in_eV_(and_Mb)": {"r²SCAN, whole hole": "534.6 (1.34), 538.8 (0.62), 541.1 (0.59), 543.8 (0.47)", "r²SCAN, half a hole": "534.9 (1.42), 538.3 (0.78), 540.8 (0.75), 543.5 (0.55)", "LAK, whole hole": "534.5 (1.28), 538.8 (0.59), 541.1 (0.56), 543.8 (0.48)"}, "edge_eV": {"r²SCAN, whole hole": 532.24, "r²SCAN, half a hole": 532.26, "LAK, whole hole": 532.18}, "mean_energy_eV": {"r²SCAN, whole hole": 538.88, "r²SCAN, half a hole": 539.1, "LAK, whole hole": 538.88}}, "change_from_the_perfect_film_eV": {"edge": {"r²SCAN, whole hole": -0.22, "r²SCAN, half a hole": -0.23, "LAK, whole hole": -0.26}, "mean energy": {"r²SCAN, whole hole": 0.18, "r²SCAN, half a hole": 0.1, "LAK, whole hole": 0.18}}, "run_times": ["r²SCAN ground state, with core levels and field gradients, in VASP, 2 runs (179 to 180 atoms): 607 to 1,201 s each on 16 vCPUs (AMD EPYC).", "r²SCAN single point with a core hole, and its absorption at that density, in VASP, 2 runs (179 to 180 atoms): 2,260 to 3,677 s each on 16 vCPUs (AMD EPYC, Intel Xeon).", "r²SCAN single point with half a core hole, and its absorption at that density, in VASP, 2 runs (179 to 180 atoms): 2,645 to 3,478 s each on 16 vCPUs (AMD EPYC).", "LAK single point with a core hole, and its absorption at that density, in VASP, 2 runs (179 to 180 atoms): 2,358 to 2,779 s each on 16 vCPUs (AMD EPYC).", "LAK ground state, with core levels and field gradients, in VASP, 2 runs (179 to 180 atoms): 1,263 to 1,575 s each on 16 vCPUs (AMD EPYC)."]}